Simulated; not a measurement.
{"formula": "Li7Sr2CuN4", "space_group": "Imm2", "property": "orbital make-up of the electronic states", "method": {"name": "r²SCAN, with Löwdin's projections of the states", "program": "our DFT code", "known_error": "In our tests on 61 crystals, our DFT code and VASP agreed within 0.05 eV on a centre and 1 point on a share nine times in ten, but another choice of orbitals often changes a share by 10 to 60% of itself, and typically moves a centre by 0.1 eV, or by 0.3 for an early metal's d and 0.7 for a metal's p."}, "notes": ["Our DFT code projects the states on free atoms' orbitals, made orthogonal by Löwdin's method, and our own script averages over energy, so counts and shares are approximate.", "A shell's centre is the mean energy of the middle 80% of its filled states, over all its element's atoms, and its marks are the means around their 10% and 90% points. Its count includes its share of the bonds, so a formally empty shell has one too.", "What a shell has below the lowest energy that is counted, as in the 2s bands of N, O and F, is left out, so its count can be short.", "Energies are from the valence-band top, and states are counted down to −12 eV. A shell may have gaps between its marks, so its centre is a mean and needn't be a level. Weight in a distant band can pull a mark far out, and the centre too.", "The shares of the highest filled and the lowest empty state are means over any states that are degenerate with them. Those within 0.3 eV can differ, since a flatter band nearby can outweigh that state.", "The empty d shell of Sr is projected on for the shares, and not for the counts.", "The d shell of Sr is wide enough to take in part of the neighbours' states, so its weight in the filled states can be too high."], "caution": "Some of these results are doubtful; see the notes after them.", "structure": {"cell": {"a": 3.706, "b": 3.812, "c": 27.11}, "sites": [["Li", "2a", 0, 0, 0], ["Li", "2a", 0, 0, 0.1463], ["Li", "2a", 0, 0, 0.4693], ["Li", "2a", 0, 0, 0.6741], ["Li", "2b", 0, 0.5, 0.3953], ["Li", "2b", 0, 0.5, 0.7171], ["Li", "2b", 0, 0.5, 0.9259], ["Sr", "2a", 0, 0, 0.5724], ["Sr", "2b", 0, 0.5, 0.8227], ["Cu", "2b", 0, 0.5, 0.2503], ["N", "2a", 0, 0, 0.3908], ["N", "2a", 0, 0, 0.7528], ["N", "2b", 0, 0.5, 0.0034], ["N", "2b", 0, 0.5, 0.6398]], "relaxed_in": "r²SCAN", "starting_structure": "a calculated one from the Materials Project"}, "values": {"filled_shells": {"Cu 3d": {"electrons_per_atom": 9.6, "centre_eV": -2.84, "lower_mark_eV": -4.2, "upper_mark_eV": -1.4}, "N 2p": {"electrons_per_atom": 4.8, "centre_eV": -1.63, "lower_mark_eV": -3.6, "upper_mark_eV": -0.8}}, "shares_within_0.3_eV_of_the_valence_band_top_percent": {"N 2p": 54, "Cu 3d": 36, "Sr 4d": 5, "the rest": 5}, "shares_within_0.3_eV_of_the_conduction_band_bottom_percent": {"Sr 4d": 32, "N 2p": 9, "Cu 3d": 4, "the rest": 55}, "shares_of_the_highest_filled_state_percent": {"N 2p": 57, "Cu 3d": 35, "Sr 4d": 5, "the rest": 2}, "shares_of_the_lowest_empty_state_percent": {"Sr 4d": 38, "N 2p": 8, "the rest": 54}}, "ground_state": {"method": "r²SCAN", "program": "our DFT code", "energy_above_hull_meV_per_atom": 8, "magnetic_order": "none"}, "notes_on_the_results": {"notes": ["The rest of the states lies in shells that aren't named, such as most elements' outer s, or in no orbital, as between the atoms. At the conduction-band bottom it is so large that the named shells are a poor description. Most metals' empty p shells aren't projected on, so their neighbours' counts and shares take in part of that weight.", "The remaining notes are on the crystal's structure and ground state.", "At its size, the gap in r²SCAN is typically 20 to 40% too narrow, by our tests, and can be under half the real one."]}, "run_times": {"this_property": ["Our DFT code, r²SCAN single point with density of states, 2 runs (14 atoms, 8×8×8 k-mesh, 15×15×15 k-mesh for the density of states): 46 to 49 s each on 16 vCPUs (AMD EPYC).", "Of these, the runs added for the analysis of the shells (methods run: r²SCAN) used 13 vCPU-minutes.", "Of these, the runs added for the analysis of the band edges (methods run: r²SCAN) used 12 vCPU-minutes.", "A calculation may also rest on runs that weren't added for it."]}}